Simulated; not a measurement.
{"formula": "HfNi4Al", "space_group": "F-43m", "property": "orbital make-up of the electronic states", "method": {"name": "r²SCAN, with Löwdin's projections of the states", "program": "our DFT code", "known_error": "In our tests on 61 crystals, our DFT code and VASP agreed within 0.05 eV on a centre and 1 point on a share nine times in ten, but another choice of orbitals often changes a share by 10 to 60% of itself, and typically moves a centre by 0.1 eV, or by 0.3 for an early metal's d and 0.7 for a metal's p."}, "notes": ["Our DFT code projects the states on free atoms' orbitals, made orthogonal by Löwdin's method, and our own script averages over energy, so counts and shares are approximate.", "A shell's centre is the mean energy of the middle 80% of its filled states, over all its element's atoms, and its marks are the means around their 10% and 90% points. Its count includes its share of the bonds, so a formally empty shell has one too.", "Energies are from the Fermi level, and states are counted down to −12 eV, or −17 for Hf 5d and Al 3p. A shell may have gaps between its marks, so its centre is a mean and needn't be a level. Weight in a distant band can pull a mark far out, and the centre too.", "Densities of states are of both spins, and are converged to about 5%, except beside narrow peaks and in dips. Those at the Fermi level are averaged over about 0.1 eV, so beside a steep edge they take in its tail.", "The rest of the states lies in shells that aren't named, such as most elements' outer s, or in no orbital, as between the atoms. Most metals' empty p shells aren't projected on, so their neighbours' counts and shares take in part of that weight.", "These states are calculated without spin–orbit coupling, which would split Hf 5d."], "values": {"filled_shells": {"Hf 5d": {"electrons_per_atom": 3.2, "centre_eV": -3.17, "lower_mark_eV": -5.8, "upper_mark_eV": -0.9}, "Ni 3d": {"electrons_per_atom": 8.8, "centre_eV": -2.25, "lower_mark_eV": -4.0, "upper_mark_eV": -0.8}, "Al 3p": {"electrons_per_atom": 2.5, "centre_eV": -4.01, "lower_mark_eV": -6.6, "upper_mark_eV": -1.0}}, "states_at_the_fermi_level_per_eV_per_atom": 0.61, "mean_states_per_eV_per_atom_in_ranges_from_the_fermi_level": {"−1.5 to 0 eV": 1.47, "−0.3 to 0 eV": 0.79, "0 to 0.3 eV": 0.7, "0 to 1.5 eV": 0.45}, "shares_at_the_fermi_level_percent": {"Ni 3d": 61, "Al 3p": 13, "Hf 5d": 9, "the rest": 17}, "states_at_the_fermi_level_per_eV_per_atom_of_its_element": {"Hf 5d": 0.33, "Ni 3d": 0.56, "Al 3p": 0.46}}, "structure": {"cell": {"a": 6.707}, "sites": [["Hf", "4a", 0, 0, 0], ["Ni", "16e", 0.6244, 0.6244, 0.6244], ["Al", "4c", 0.25, 0.25, 0.25]], "relaxed_in": "r²SCAN", "starting_structure": "a calculated one from the Alexandria database"}, "ground_state": {"method": "r²SCAN", "program": "our DFT code", "energy_above_hull_meV_per_atom": 75, "magnetic_order": "none"}, "notes_on_the_results": {"notes": ["Within 1.5 eV of the Fermi level the density of states, per eV and atom and averaged over about 0.1 eV, is highest (2.83) at −1.30 eV. It stays above half of that from −1.53 to −0.88 eV, which reaches beyond those 1.5 eV. Within 1.5 eV of the Fermi level it is lowest (0.12) at +0.95 eV."]}, "run_times": {"this_property": ["Our DFT code, r²SCAN single point with density of states (6 atoms, 9×9×9 k-mesh, 17×17×17 k-mesh for the density of states): 25 s on 4 vCPUs (AMD EPYC)."]}}